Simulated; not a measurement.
{"formula": "Sc6ZrSe8", "space_group": "Fm-3m", "property": "band gap", "method": {"name": "HSE06, without phonons or spin–orbit coupling", "program": "dft", "known_error": "In our tests HSE06 left no gap in two magnets that are measured to have one of about 1 eV or more."}, "notes": ["The calculation keeps the crystal's symmetry, so it could miss a gap that needs orbitals or charges to order, or atoms to pair."], "caution": "The crystal's structure or ground state is in some doubt; see the notes after the results.", "values": {"band_gap_eV": 0.0, "sizes_of_the_largest_moments_within_atomic_spheres_μB": {"Zr": 0.2}}, "structure": {"cell": {"a": 10.856}, "sites": [["Sc", "24d", 0, 0.25, 0.25], ["Zr", "4a", 0, 0, 0], ["Se", "8c", 0.25, 0.25, 0.25], ["Se", "24e", 0.2549, 0, 0]], "relaxed_in": "r²SCAN", "starting_structure": "a calculated one from the Alexandria database"}, "ground_state": {"method": "r²SCAN", "program": "dft", "energy_above_hull_meV_per_atom": 47, "band_gap_eV": 0.0, "magnetic_order": "antiferromagnetic"}, "notes_on_the_results": {"notes": ["The remaining notes are on the crystal's structure and ground state.", "Only some starts reach its moments, and DFT often gives such a metal moments that the real one lacks, so this one's may not be real."]}, "run_times": {"this_property": ["HSE06 single point with band energies (30 atoms, 18 k-points, bands at 10 k-points, spin-polarised): 82 s on 32 vCPUs (AMD EPYC)."]}}